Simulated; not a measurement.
{"formula": "InGa4Sb5", "space_group": "R3m", "property": "electronic permittivity and Born charges", "method": {"name": "HSE06 perturbation theory, with the ions held, on the structure from r²SCAN+rVV10", "program": "dft", "known_error": "In our tests of HSE06 on 19 crystals without moments, the electronic permittivity was typically 2% from the measured one, and at worst 35% too low."}, "notes": ["The structure's stability wasn't tested in HSE06.", "The remaining notes are on the crystal's structure and ground state.", "With spin–orbit coupling a gap in r²SCAN+rVV10 is usually too narrow, so it needn't be nearer the real one than the gap without."], "caution": "Some of these results are doubtful; see the notes after them.", "values": {"electronic_permittivity": null, "refractive_index": null, "principal_refractive_indices": null, "birefringence": null, "reflectance_below_the_gap": null, "electronic_polarisability_Å3_per_formula_unit": null, "electronic_permittivity_tensor": null, "born_charges_e": null}, "structure": {"cell": {"a": 4.373, "c": 53.734}, "sites": [["In", "3a", 0, 0, 0], ["Ga", "3a", 0, 0, 0.1988], ["Ga", "3a", 0, 0, 0.4017], ["Ga", "3a", 0, 0, 0.5973], ["Ga", "3a", 0, 0, 0.8002], ["Sb", "3a", 0, 0, 0.0523], ["Sb", "3a", 0, 0, 0.248], ["Sb", "3a", 0, 0, 0.4509], ["Sb", "3a", 0, 0, 0.6463], ["Sb", "3a", 0, 0, 0.8495]], "relaxed_in": "r²SCAN+rVV10", "starting_structure": "a calculated one from the Materials Project"}, "ground_state": {"method": "r²SCAN+rVV10", "program": "dft", "energy_above_hull_meV_per_atom": 15, "magnetic_order": "none"}, "notes_on_the_results": {"notes": ["The numbers that follow are only as calculated, and are too unsure to count as results. The response to a field didn't converge with the k-points of our usual mesh, and no finer one was run.", "Electronic permittivity ε∞, with the ions held: 12.27 in the plane of a and b and 12.17 along c, with a mean of 12.24. Well below the gap and above the vibrations, the mean gives a refractive index of 3.498, and the birefringence is 0.014, with the lower index for a field along c.", "Born charges in e, as means over directions, with their range over an element's sites: In +2.14, Ga +1.89 to +2.00, Sb −2.12 to −1.91.", "Where the gap without exact exchange is narrow or closed, as it is here, HSE06's electronic permittivity can be far off.", "Spin–orbit coupling closes the gap in r²SCAN+rVV10, so these values, which leave it out, may be far off.", "The remaining notes are on the crystal's structure and ground state.", "In r²SCAN+rVV10, a gap as narrow as this crystal's is often half the real one, or less."]}, "run_times": {"this_property": ["HSE06 single point (10 atoms, 25 k-points): 27 s on 16 vCPUs (AMD EPYC).", "HSE06 DFPT permittivity and Born charges with their ground state (10 atoms, 25 k-points): 11 min on 32 vCPUs (AMD EPYC).", "Together these used 6.2 vCPU-hours."]}}